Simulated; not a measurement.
{"formula": "AcMn2PaO8", "space_group": "I-4", "property": "effective masses", "method": {"name": "r²SCAN+U without spin–orbit coupling or phonons, as the bare bands' conductivity masses, averaged over each edge's carriers at 300 K", "program": "The DFT code and BoltzTraP2 26.3.1"}, "notes": ["A carrier's mass is the harmonic mean over directions.", "The distance to the next band is the least at one k-point, among the states within 0.1 eV of the edge.", "The masses are averaged over magnetic domains.", "The moments are held in their order, which a real crystal may have lost at 300 K. Another order, even of nearly the same energy, can halve or double a heavy mass.", "These masses can depend strongly on the U, and with the same U two codes differed by a quarter in one of our tests. Real carriers in such a crystal may hop as small polarons, which are left out.", "In reality an actinide's 5f bands are much changed by spin–orbit coupling and by correlation, which are left out, so the figures for any edge that is made of them are only a rough guide.", "The remaining notes are on the crystal's structure and ground state.", "Few compounds of Pa have been made, so a missing competing phase is likelier than usual.", "In our tests on oxides, the gap in r²SCAN with a U missed measured ones by 0.5 eV on average, and was about as often too wide as too narrow.", "With spin–orbit coupling a gap in r²SCAN+U is usually too narrow, so it needn't be nearer the real one than the gap without.", "r²SCAN+U can choose the wrong magnetic order, or give one to a crystal that really has none."], "caution": "Some of these results are doubtful; see the notes after them.", "values": {"electron_mass_mₑ": 11, "electron_masses_by_direction_mₑ": {"in the ab plane": 8.6, "along c": 22}, "electron_density_of_states_mass_mₑ": 12, "effective_density_of_conduction_states_at_300_K_per_cm3": 1e+21, "distance_to_the_next_conduction_band_of_its_spin_eV": 0.01, "hole_mass_mₑ": 3.5, "hole_masses_by_direction_mₑ": {"in the ab plane": 2.4, "along c": 43}, "hole_density_of_states_mass_mₑ": 8.5, "effective_density_of_valence_states_at_300_K_per_cm3": 6.3e+20, "distance_to_the_next_valence_band_of_its_spin_eV": 0.06}, "structure": {"cell": {"a": 5.223, "c": 11.815}, "sites": [["Mn", "2a", 0, 0, 0], ["Mn", "2c", 0, 0.5, 0.25], ["Ac", "2b", 0, 0, 0.5], ["Pa", "2d", 0, 0.5, 0.75], ["O", "8g", 0.1305, 0.2427, 0.9238], ["O", "8g", 0.1762, 0.7873, 0.3101]], "relaxed_in": "r²SCAN+U (U = 1.7 eV on Mn)", "starting_structure": "a calculated one from the Alexandria database"}, "ground_state": {"method": "r²SCAN+U", "program": "dft", "energy_above_hull_meV_per_atom": 203, "magnetic_order": "antiferromagnetic"}, "notes_on_the_results": {"notes": ["The gap of these bands, 1.52 eV, is well under HSE06's, 2.73, but HSE06 can overstate the gaps of such compounds, so either may be the nearer.", "The magnetic cell is twice as large as the crystal's primitive cell. That folds the bands, so the next band can be the same one, brought from another wavevector."], "on_the_method": {"known_error": "We have no test on magnets or on bands as narrow as its electrons' and holes', whose masses depend strongly on the functional and the U, and whose real carriers often hop as small polarons."}}, "run_times": {"this_property": ["r²SCAN+U single point with band energies, 6 runs (24 atoms, 128 k-points, spin-polarised): from 1.8 min (bands at 2 k-points) to 5.8 min (bands at 320 k-points) on 16 vCPUs, summing to 22 min.", "BoltzTraP2, band interpolation and Boltzmann transport (24 atoms, 14 bands, 612 irreducible k-points): 13 s on 4 vCPUs (AMD EPYC).", "Together these used 5.8 vCPU-hours."]}}